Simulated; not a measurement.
{"material": "amorphous Si₀.₉Nb₀.₁O₂.₀₅ on 4H-SiC", "family": "amorphous insulators on GaN and silicon carbide", "design": {"channel": "4H-SiC", "host": "Si", "guest": "Nb", "share": 0.1, "nitrogen": 0}, "what": "one cell of amorphous Si₀.₉Nb₀.₁O₂.₀₅", "formula": "Nb4O76Si33", "method": "Quenched from the melt with the learned potential PET-MAD, which also gave the vibrations, and relaxed with its cell in r²SCAN (our DFT code). The gap with vibrations is from one snapshot, so its difference from the gap at rest is noisy. A gap is at Γ. It passes over one filled level for every 20 anions, and up to as many empty ones that are spread over fewer than ten atoms. The optical permittivity is from r²SCAN in VASP.", "check_against_measurements": {"summary": "Barriers for holes were compared with 18 photoemission values from three groups, mostly of simple oxides on GaN. A change of insulator within one group's values was 0.63 eV off, against 1.03 eV for predicting no change, but among the metal oxides alone it was hardly better than predicting no change. Barriers for electrons failed the same check (1.6 eV off, no better than no change), and oxynitrides, the interface's own dipole and the other properties are unchecked.", "properties": {"barrier for holes": {"bar": "missed, with an error in a change of 0.63 eV, where 0.5 was allowed and predicting no change gives 1.03", "least_change_taken_as_resolved": "0.65 eV"}}, "failed": {"barrier for electrons": "an error in a change of 1.63 eV, against a bar of 0.50 and 1.60 for predicting no change"}}, "known_limit": "Against 12 measured cases on GaN and SiC, ten of this method's conduction edges were within about 0.8 eV, as often high as low. MgO's was about 3 eV too low, and that of an oxide of Al and Ti 1.5 eV too high. So a change in the barrier for electrons between insulators was no better than predicting none.", "caveats": ["By our own rule, a cell is partly crystallised if its cations' strongest Bragg peak is over half a perfect crystal's. Glassy ones have 0.15 to 0.4 of it, and some lie between.", "The hybrid's gaps of these glasses can miss those of real films by about 2 eV either way. Silica's is 9.9 eV against a measured 8.9 (Afanas'ev and Stesmans, 2000), and MgO's barriers on GaN are 2.3 eV for holes and 0.1 for electrons, against a measured 1.2 and 2.8 (Supardan and colleagues, 2019)."], "quench_ps": 13.8, "partly_crystallised": false, "density_g_cm3": 2.323, "optical_permittivity_zz": 2.188, "gap_ev": {"r2scan": 4.96, "hse06": 6.144, "dielectric_dependent_pbe0": 9.01, "dielectric_dependent_pbe0_with_vibrations": 8.777}, "cations": {"Nb": {"anions_around": 5.25, "median_bond_angstrom": 1.929}, "Si": {"anions_around": 4.0, "median_bond_angstrom": 1.62}}, "largest_force_left_ev_angstrom": 0.032, "structure_from_learned_potential": {"lattice_angstrom": [[12.165, 0.0, 0.0], [0.0, 12.165, 0.0], [0.0, 0.0, 12.165]], "sites_fractional": [["O", 0.2525, 0.885, 0.4501], ["O", 0.8798, 0.3796, 0.5455], ["O", 0.5618, 0.6582, 0.6769], ["O", 0.2934, 0.3273, 0.7947], ["Si", 0.8972, 0.7939, 0.9], ["Si", 0.5963, 0.1042, 0.5543], ["Si", 0.6131, 0.5452, 0.6289], ["Si", 0.318, 0.173, 0.2938], ["O", 0.4153, 0.4181, 0.373], ["O", 0.7756, 0.1075, 0.8162], ["O", 0.7368, 0.525, 0.8633], ["Si", 0.561, 0.9331, 0.0716], ["O", 0.395, 0.9087, 0.6135], ["O", 0.65, 0.6058, 0.0548], ["O", 0.6029, 0.374, 0.9296], ["Si", 0.0407, 0.1919, 0.8527], ["Si", 0.2599, 0.6394, 0.7207], ["O", 0.0624, 0.7136, 0.1281], ["O", 0.8645, 0.1909, 0.6401], ["Si", 0.2726, 0.2595, 0.9073], ["O", 0.1229, 0.9181, 0.1477], ["Si", 0.7773, 0.0958, 0.366], ["O", 0.3311, 0.9068, 0.2421], ["Si", 0.3767, 0.3361, 0.1127], ["O", 0.918, 0.8785, 0.1867], ["O", 0.2238, 0.7226, 0.624], ["Si", 0.2901, 0.3908, 0.678], ["O", 0.4271, 0.0982, 0.2749], ["O", 0.2401, 0.5951, 0.1772], ["O", 0.5593, 0.1663, 0.9135], ["O", 0.7504, 0.321, 0.7789], ["O", 0.5364, 0.6582, 0.8889], ["O", 0.4319, 0.6233, 0.2856], ["Si", 0.8685, 0.51, 0.5723], ["O", 0.1437, 0.6176, 0.7808], ["O", 0.5935, 0.985, 0.6151], ["O", 0.0617, 0.4141, 0.0725], ["O", 0.4657, 0.987, 0.9947], ["O", 0.9528, 0.284, 0.8959], ["Si", 0.9186, 0.887, 0.3216], ["Si", 0.4427, 0.9662, 0.282], ["Si", 0.4569, 0.0827, 0.9016], ["O", 0.0406, 0.9284, 0.3575], ["O", 0.4031, 0.4589, 0.1495], ["O", 0.9912, 0.8412, 0.9822], ["O", 0.8895, 0.5688, 0.4552], ["O", 0.3215, 0.2313, 0.4107], ["O", 0.5515, 0.5304, 0.5131], ["Si", 0.5897, 0.2624, 0.0003], ["O", 0.8178, 0.7039, 0.9595], ["Si", 0.133, 0.2392, 0.6137], ["Si", 0.9696, 0.6552, 0.3978], ["O", 0.2596, 0.5729, 0.4463], ["O", 0.0588, 0.6998, 0.4865], ["O", 0.9866, 0.0711, 0.8637], ["O", 0.4933, 0.2756, 0.0898], ["O", 0.4316, 0.6596, 0.0775], ["Si", 0.0101, 0.6099, 0.7731], ["Nb", 0.957, 0.4194, 0.9799], ["O", 0.9578, 0.5542, 0.663], ["Si", 0.374, 0.585, 0.1717], ["Si", 0.7601, 0.5844, 0.9823], ["O", 0.0772, 0.2018, 0.7266], ["Si", 0.9078, 0.25, 0.5286], ["O", 0.8974, 0.7612, 0.3607], ["O", 0.3113, 0.5215, 0.6826], ["O", 0.6627, 0.0975, 0.4375], ["Si", 0.8605, 0.0391, 0.8942], ["O", 0.2132, 0.087, 0.2954], ["O", 0.6539, 0.1863, 0.6422], ["O", 0.8532, 0.1925, 0.4204], ["Si", 0.6686, 0.4171, 0.8222], ["Si", 0.4947, 0.9431, 0.6945], ["O", 0.5278, 0.8411, 0.7716], ["O", 0.9855, 0.5276, 0.8746], ["Nb", 0.2137, 0.715, 0.4708], ["O", 0.5381, 0.927, 0.202], ["O", 0.4695, 0.1449, 0.5397], ["O", 0.0398, 0.2306, 0.5191], ["O", 0.8363, 0.4968, 0.0488], ["Si", 0.5479, 0.6836, 0.018], ["Si", 0.4947, 0.7128, 0.7771], ["O", 0.3614, 0.6995, 0.7808], ["Nb", 0.4219, 0.5483, 0.4228], ["Si", 0.7599, 0.2005, 0.7218], ["Si", 0.359, 0.2185, 0.5361], ["O", 0.041, 0.595, 0.3001], ["O", 0.9544, 0.7297, 0.7969], ["O", 0.7458, 0.5435, 0.612], ["O", 0.4559, 0.0384, 0.7772], ["Si", 0.7481, 0.108, 0.1012], ["O", 0.3886, 0.7344, 0.4783], ["O", 0.1696, 0.3679, 0.6247], ["Si", 0.1331, 0.6574, 0.2247], ["O", 0.765, 0.1168, 0.2337], ["O", 0.3073, 0.2629, 0.1988], ["O", 0.3452, 0.1497, 0.9185], ["O", 0.4666, 0.9308, 0.4083], ["Nb", 0.1841, 0.9351, 0.2901], ["O", 0.1493, 0.2151, 0.9245], ["O", 0.5841, 0.8101, 0.0318], ["O", 0.8355, 0.9089, 0.8686], ["O", 0.8529, 0.0778, 0.0235], ["Si", 0.0209, 0.8389, 0.1097], ["O", 0.5882, 0.4513, 0.7218], ["O", 0.6664, 0.0108, 0.0644], ["Si", 0.3828, 0.8665, 0.489], ["O", 0.7022, 0.2278, 0.0626], ["O", 0.2464, 0.169, 0.5939], ["O", 0.3815, 0.336, 0.5969], ["O", 0.3051, 0.3451, 0.002], ["O", 0.181, 0.7545, 0.3059], ["O", 0.8305, 0.9726, 0.3722]]}, "structure_after_r2scan": {"lattice_angstrom": [[12.223, 0.163, 0.079], [0.163, 12.022, -0.139], [0.079, -0.139, 12.235]], "sites_fractional": [["O", 0.2529, 0.8896, 0.4492], ["O", 0.8786, 0.3762, 0.5478], ["O", 0.5519, 0.6541, 0.6733], ["O", 0.2839, 0.3383, 0.7991], ["Si", 0.8955, 0.7941, 0.9057], ["Si", 0.5969, 0.1006, 0.5575], ["Si", 0.6115, 0.5403, 0.6274], ["Si", 0.3166, 0.1764, 0.2934], ["O", 0.4224, 0.414, 0.3635], ["O", 0.7803, 0.1084, 0.8188], ["O", 0.739, 0.5247, 0.8657], ["Si", 0.5614, 0.9369, 0.0663], ["O", 0.3962, 0.9124, 0.609], ["O", 0.6469, 0.6087, 0.0531], ["O", 0.6025, 0.3775, 0.9315], ["Si", 0.0416, 0.1907, 0.8545], ["Si", 0.2555, 0.6448, 0.7181], ["O", 0.0673, 0.7075, 0.1299], ["O", 0.8624, 0.1843, 0.6378], ["Si", 0.2692, 0.2657, 0.908], ["O", 0.1224, 0.9149, 0.1501], ["Si", 0.7756, 0.0959, 0.3671], ["O", 0.3298, 0.9039, 0.2405], ["Si", 0.3742, 0.3372, 0.1121], ["O", 0.9198, 0.873, 0.1903], ["O", 0.2273, 0.7304, 0.6225], ["Si", 0.2826, 0.3919, 0.6793], ["O", 0.4245, 0.0981, 0.2683], ["O", 0.2475, 0.5934, 0.1797], ["O", 0.5657, 0.1676, 0.9067], ["O", 0.7518, 0.32, 0.7795], ["O", 0.5306, 0.6546, 0.8861], ["O", 0.4393, 0.6218, 0.2845], ["Si", 0.868, 0.5091, 0.5728], ["O", 0.1382, 0.6248, 0.7742], ["O", 0.5953, 0.9779, 0.6118], ["O", 0.0639, 0.4195, 0.072], ["O", 0.4682, 0.996, 0.992], ["O", 0.9528, 0.2857, 0.8983], ["Si", 0.9212, 0.8848, 0.324], ["Si", 0.4403, 0.9645, 0.2766], ["Si", 0.4614, 0.0883, 0.8968], ["O", 0.0399, 0.9321, 0.3586], ["O", 0.4123, 0.4599, 0.1424], ["O", 0.9923, 0.8352, 0.9858], ["O", 0.896, 0.566, 0.4577], ["O", 0.3226, 0.2307, 0.4132], ["O", 0.552, 0.5181, 0.5129], ["Si", 0.5889, 0.2637, 0.9978], ["O", 0.816, 0.7064, 0.9644], ["Si", 0.1308, 0.2343, 0.6153], ["Si", 0.9768, 0.6513, 0.4024], ["O", 0.2676, 0.573, 0.4451], ["O", 0.0649, 0.6954, 0.4902], ["O", 0.9891, 0.0697, 0.8689], ["O", 0.4867, 0.2687, 0.082], ["O", 0.4321, 0.6666, 0.0791], ["Si", 0.0066, 0.6102, 0.7722], ["Nb", 0.96, 0.4243, 0.9809], ["O", 0.9542, 0.5518, 0.6647], ["Si", 0.3809, 0.5871, 0.1708], ["Si", 0.7599, 0.5869, 0.9843], ["O", 0.0757, 0.1981, 0.7278], ["Si", 0.9074, 0.2446, 0.5296], ["O", 0.9053, 0.7595, 0.3659], ["O", 0.3046, 0.5232, 0.6778], ["O", 0.663, 0.0989, 0.4408], ["Si", 0.863, 0.0421, 0.8991], ["O", 0.2123, 0.0913, 0.2939], ["O", 0.6522, 0.1801, 0.6492], ["O", 0.8537, 0.1899, 0.4205], ["Si", 0.6693, 0.4183, 0.8245], ["Si", 0.4949, 0.9411, 0.6906], ["O", 0.521, 0.839, 0.7695], ["O", 0.9891, 0.5293, 0.8744], ["Nb", 0.2176, 0.7179, 0.4701], ["O", 0.5356, 0.9233, 0.1949], ["O", 0.47, 0.1415, 0.542], ["O", 0.0393, 0.2226, 0.5215], ["O", 0.8373, 0.5017, 0.0518], ["Si", 0.5452, 0.6863, 0.0135], ["Si", 0.4875, 0.7106, 0.7765], ["O", 0.3549, 0.7001, 0.7834], ["Nb", 0.4277, 0.5443, 0.4186], ["Si", 0.7602, 0.1969, 0.7229], ["Si", 0.3576, 0.2143, 0.5376], ["O", 0.0492, 0.5903, 0.3026], ["O", 0.9472, 0.7306, 0.7977], ["O", 0.7436, 0.5452, 0.6093], ["O", 0.4593, 0.0414, 0.7731], ["Si", 0.7454, 0.1107, 0.1048], ["O", 0.3911, 0.7363, 0.4731], ["O", 0.1643, 0.3649, 0.6266], ["Si", 0.1375, 0.6544, 0.2269], ["O", 0.7604, 0.1188, 0.2367], ["O", 0.3071, 0.2707, 0.2036], ["O", 0.3499, 0.159, 0.9119], ["O", 0.4649, 0.9328, 0.4024], ["Nb", 0.183, 0.9377, 0.2903], ["O", 0.1501, 0.2142, 0.9234], ["O", 0.5829, 0.8134, 0.0189], ["O", 0.8355, 0.9115, 0.8772], ["O", 0.8527, 0.0821, 0.0282], ["Si", 0.0233, 0.8339, 0.112], ["O", 0.591, 0.4509, 0.7237], ["O", 0.667, 0.0123, 0.0658], ["Si", 0.3836, 0.87, 0.4844], ["O", 0.697, 0.2308, 0.0662], ["O", 0.2462, 0.1637, 0.5933], ["O", 0.3765, 0.3326, 0.601], ["O", 0.2965, 0.3487, 0.0076], ["O", 0.1804, 0.7551, 0.308], ["O", 0.8279, 0.9703, 0.3719]]}, "run_times": ["r²SCAN and HSE06 on the channel's crystal in our DFT code (8 atoms): 8 s on 16 vCPUs (Intel Xeon).", "melt, quench and vibrations of the glass with PET-MAD, 6 runs (113 atoms): 2,603 to 3,051 s each on 4 vCPUs (AMD EPYC).", "r²SCAN relaxation of the glass in our DFT code, 6 runs (113 atoms): 96 to 999 s each on 16 vCPUs (AMD EPYC, Intel Xeon).", "levels of the glass in our DFT code, once with HSE06 and twice with dielectric-dependent PBE0, 6 runs (113 atoms): 192 to 512 s each on 16 vCPUs (AMD EPYC, Intel Xeon).", "melt and quench of the insulator on the channel with PET-MAD, 10 runs (287 atoms): 746 to 1,639 s each on 16 vCPUs (AMD EPYC, Intel Xeon).", "r²SCAN relaxation of the stack in our DFT code, 10 runs (383 atoms): 158 to 807 s each on 16 vCPUs (AMD EPYC, Intel Xeon)."]}